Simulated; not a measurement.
{"formula": "Tl3RuBr6", "space_group": "P2_1/c", "property": "Mössbauer parameters", "of": {"nucleus": "99Ru"}, "method": {"name": "r²SCAN+rVV10", "program": "dft", "known_error": "In our tests its isomer shifts missed 11 measured ones by 0.06 mm/s on average, of a range of 1.9."}, "notes": ["The parameters are for atoms at rest. Velocities are for the γ ray of 89.4 keV. The coupling is eQVzz, for the excited level's tabulated quadrupole moment Q of +231 mb (Stone, IAEA, INDC(NDS)-0833, 2021).", "The hyperfine field rests on the calculated magnetic order, leaves out its orbital and dipolar parts, which can be as large, and isn't given as a value. In our tests on two oxides, with parallel spins, it was 0.9 and 2.9 times the measured one.", "The isomer shift is against Ru metal, from the density at the nucleus by a straight line that is fitted to the measured shifts of 11 sites. Four of those are complex ions, which we calculated in salts of our own choice. We haven't compared this nucleus's calculated couplings with measured ones.", "Spin–orbit coupling is left out, which can move the gradients at and beside Tl. In our tests it moved some heavy elements' by next to nothing, and Bi's in Bi₂Se₃ by over half.", "The gradients are those of the magnetic state, whose order, uneven filling of the orbitals or slight distortion can give a site a gradient or an asymmetry that the structure's symmetry forbids.", "The gradient at Ru depends on how its open d shell is filled, which spin–orbit coupling, left out here, can change. In our tests on four salts of Fe with nearly degenerate d orbitals, the splittings were mostly 1.6 to 3 times too large.", "The remaining notes are on the crystal's structure and ground state.", "Without a U, the gap in r²SCAN+rVV10 of a compound with moments on an open d shell can be several times too narrow.", "The magnetic orders were compared without spin–orbit coupling, which is strong on Ru, and can change which is lowest.", "r²SCAN+rVV10 can choose the wrong magnetic order, or give one to a crystal that really has none."], "caution": "The crystal's structure or ground state is in some doubt; see the notes after the results.", "values": {"sites": {"Ru": {"isomer_shift_mm_per_s": -0.72, "quadrupole_coupling_mm_per_s": 1.2, "Vzz_1e21_V_per_m2": 15.5, "asymmetry": 0.79, "Vzz_axis": "at 50° to its shortest bond (to Br)", "contact_hyperfine_field_T": null}}}, "structure": {"cell": {"a": 6.986, "b": 8.283, "c": 12.472, "beta": 120.7}, "sites": [["Tl", "2a", 0, 0, 0], ["Tl", "4e", 0.2028, 0.0952, 0.7568], ["Ru", "2d", 0.5, 0, 0.5], ["Br", "4e", 0.1544, 0.1453, 0.461], ["Br", "4e", 0.2989, 0.7326, 0.4383], ["Br", "4e", 0.401, 0.0444, 0.2777]], "relaxed_in": "r²SCAN+rVV10", "starting_structure": "a calculated one from the Alexandria database"}, "ground_state": {"method": "r²SCAN+rVV10", "program": "dft", "energy_above_hull_meV_per_atom": 42, "magnetic_order": "ferromagnetic", "kind_of_order_is_decided_in_this_method": false}, "notes_on_the_results": {"notes": ["At Ru the calculation gives a contact hyperfine field of −17.9 T, counted as positive along the crystal's net spin moment.", "By Löwdin's projections, Ru's d orbitals hold 6.94 electrons, and dxy + dx²−y² − (dxz + dyz)/2 − dz² is +0.50, with z along the axis of Vzz. These counts move charge from anions to cations, so they compare only between sites with like neighbours, and to about 0.03 electron. A positive imbalance makes Vzz more positive, but uneven p orbitals, which aren't counted, often outweigh it.", "The remaining notes are on the crystal's structure and ground state.", "The magnetic order is undecided, since the lowest states are too close to rank with confidence.", "The gap depends on the order: in r²SCAN+rVV10 and on the same k-points, another state, with opposed spins and no net moment, has a gap that is 0.06 eV wider."]}, "run_times": {"this_property": ["r²SCAN+rVV10 single point with electric field gradients (20 atoms, 72 k-points, spin-polarised): 2.2 min on 16 vCPUs (Intel Xeon).", "r²SCAN+rVV10 single point (20 atoms, 72 k-points, spin-polarised): 3.5 min on 16 vCPUs (Intel Xeon).", "Together these used 91 vCPU-minutes."]}}